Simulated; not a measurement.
{"molecule": "TeHEt", "what": "The cross section and rate for the ionisation of ethylhydridotellurium by electrons, with its polarisability, in the gas", "formula": "C2H6Te", "ligands": {"Et": "ethyl"}, "about": "Each species is calculated as one molecule in vacuum, in its lowest form found. Molecules are chosen to fill series, and some have never been made.", "series": ["The ions of MHEt, in the gas", "The ions of TeEtX, in the gas", "The ions of TeHX, in the gas", "The ions of TeH₂₋ₙEtₙ, in the gas"], "method": {"structure": "The lowest form found of the neutral, a singlet, from starts that the learned potential OrbMol-v2 proposed. It was relaxed in ωB97X-D3(BJ), in PySCF.", "cross_section": "The binary-encounter-Bethe (BEB) model of Kim and Rudd (Phys. Rev. A 50, 3954), a formula with no fitted constant, on the binding and kinetic energies of Hartree–Fock orbitals from PySCF 2.15.1. Those are in def2-TZVP. The level with the largest share (94%) of the orbital that ωB97X-D3(BJ)'s ion lacks is moved to ωB97M-V's vertical ionisation energy, as is any that lies above that, and the others keep Hartree–Fock's energies, which are often too deep. The rates depend strongly on those levels, so they're rougher than the peak. It's the total over all the ions that a collision gives, but leaves out excitation followed by autoionisation. Orbitals of like energies are listed together. Atoms beyond Ne have that basis uncontracted, and SBKJC core potentials, after Huo and Kim (Chem. Phys. Lett. 319, 576). Ionisation from those cores is left out.", "on_G₀W₀'s_levels": "The same sum, on ωB97X-D3(BJ)'s orbitals in that basis, with their binding energies from PySCF's G₀W₀ (density-fitted, by analytic continuation), and with no level moved. Each estimates a band of the photoelectron spectrum, without spin–orbit coupling, though beyond about 20 eV a real band often breaks up into satellites. Levels that DFT puts deeper than 40 eV only keep DFT's energies, and are marked so. A level's make-up is Löwdin's, in the free atoms' orbitals.", "dipole_and_polarisability": "ωB97M-V without its VV10 term, in PySCF, with all electrons in x2c-TZVPPall and diffuse functions. The polarisability is the electronic part alone, from the dipole in small static fields."}, "checks_against_measurements": ["On 13 measured peak cross sections of main-group molecules (etchants, CO2 and halides of Si, Ga, Ge and Sn), BEB on Hartree–Fock's levels is off by a mean of 1.54 Å² (20.6%), and it misses the limits that were set beforehand (20% in values, 50% in their differences, and 85% of those with the right sign). Its mean signed error is -9.8%, and its largest is 3.71 Å². Its differences between related molecules are 38% off, and 10 of the 11 that are clearly not zero have the right sign. On those 13, BEB on G₀W₀'s levels is off by 22.7%, and misses the limits too. On 7 more (alcohols, oxides of nitrogen and C2H2), which are too few to judge, the two are off by 12.5% and 20.6%, or 16.1% and 19.5% with a rough value for SiMe4.", "The rates, and the cross sections away from the peak, aren't checked.", "On 240 measured photoelectron bands up to 20 eV, of 50 small closed-shell molecules with no metal (matched in order), G₀W₀ is off by a mean of 0.24 eV (1.6%) and at most 1.0 eV, which passes the limit of 3% that was set beforehand. On 58 measured first bands of closed shells, many with heavy atoms, G₀W₀ is off by a mean of 0.15 eV (1.3%) and at most 0.5 eV, which passes the limit of 3% that was set beforehand. Radicals' aren't checked.", "On 16 measured polarisabilities (of hydrides, halides, three metallocenes and OsO4), ωB97M-V is off by a mean of 0.31 Å³ (3.6%), which passes the limit of 6% that was set beforehand, as do its trends. It had no case like this one, so this counts as unchecked."], "vertical_ionisation_energy_eV": {"ωB97M-V": 8.24, "PBE0-D3(BJ)": 8.19, "r²SCAN-D4": 8.16, "B2GP-PLYP-D3(BJ)": 8.19, "CCSD(T)": 8.27}, "Hartree–Fock_orbitals_[binding_eV,kinetic_eV,electrons]": [[8.1, 12.2, 2, "moved to the ionisation energy"], [10.7, 20.0, 2], [12.5, 18.1, 2], [13.9, 27.5, 2], [14.6, 30.9, 2], [15.8, 25.3, 2], [17.0, 23.9, 2], [21.1, 17.8, 2], [23.7, 27.5, 2], [28.3, 33.3, 2], [305.8, 435.9, 4]], "BEB_cross_section_Å²": {"10 eV": 0.623, "12 eV": 1.46, "15 eV": 2.95, "20 eV": 5.54, "30 eV": 8.88, "50 eV": 11.1, "70 eV": 11.2, "100 eV": 10.5, "200 eV": 7.87, "500 eV": 4.42, "1000 eV": 2.63}, "its_peak": {"eV": 62, "Å²": 11.3}, "BEB_rate_coefficient_for_Maxwellian_electrons_m³_per_s": {"kT = 2 eV": {"value": 7.5e-16, "with_the_methods'_highest_and_lowest_ionisation_energies": [7.3e-16, 7.8e-16]}, "kT = 3 eV": {"value": 4.4e-15, "with_the_methods'_highest_and_lowest_ionisation_energies": [4.4e-15, 4.6e-15]}, "kT = 5 eV": {"value": 2.2e-14, "with_the_methods'_highest_and_lowest_ionisation_energies": [2.2e-14, 2.3e-14]}, "kT = 10 eV": {"value": 9.5e-14, "with_the_methods'_highest_and_lowest_ionisation_energies": [9.5e-14, 9.6e-14]}}, "on_G₀W₀'s_levels": {"G₀W₀_levels_[binding_eV,kinetic_eV,electrons,make-up]": [[8.1, 12.7, 2, "97% Te 5p"], [10.5, 21.2, 2, "48% Te 5p, 31% C 2p"], [12.1, 19.5, 2, "42% H 1s, 32% Te 5p"], [13.2, 27.2, 2, "49% C 2p, 43% H 1s"], [13.6, 30.8, 2, "71% C 2p, 21% H 1s"], [14.9, 25.5, 2, "62% C 2p, 28% H 1s"], [15.9, 24.1, 2, "64% C 2p, 30% H 1s"], [19.0, 23.2, 2, "33% Te 5s, 28% H 1s"], [21.0, 24.0, 2, "32% Te 5s, 25% H 1s"], [24.6, 33.2, 2, "58% C 2s, 27% H 1s"], [279.9, 435.5, 4, "99% C 1s", "DFT's"]], "BEB_cross_section_Å²": {"10 eV": 0.688, "12 eV": 1.56, "15 eV": 3.26, "20 eV": 6.13, "30 eV": 9.79, "50 eV": 12.1, "70 eV": 12.2, "100 eV": 11.3, "200 eV": 8.45, "500 eV": 4.73, "1000 eV": 2.81}, "its_peak": {"eV": 60, "Å²": 12.2}, "BEB_rate_coefficient_for_Maxwellian_electrons_m³_per_s": {"kT = 2 eV": 8.3e-16, "kT = 3 eV": 4.9e-15, "kT = 5 eV": 2.5e-14, "kT = 10 eV": 1e-13}, "agreement": "Its first level, at 8.10 eV, is 2% below ωB97M-V's vertical ionisation energy without its spin–orbit shift. Its peak is 8% above that on Hartree–Fock's levels, and its rate at kT = 3 eV is 11% above theirs."}, "in_ωB97M-V": {"dipole_moment_D": 1.34, "mean_polarisability_Å³": 10.3}, "atoms_in_ωB97X-D3(BJ)_Å": "Te 0.000 0.000 0.000; H 0.391 -1.458 -0.670; C 2.759 -0.399 1.306; C 2.039 0.539 0.350; H 2.255 -0.437 2.273; H 2.791 -1.416 0.908; H 3.791 -0.069 1.467; H 2.533 0.592 -0.619; H 1.987 1.554 0.749", "run_times": ["ωB97X-D3(BJ) relaxations of a neutral species, with its vibrations, and its single points in four functionals and with spin–orbit coupling, and its ions at that structure, its Hartree–Fock orbitals and its dipole in small fields, in PySCF (9 atoms): 380 s on 4 vCPUs (AMD EPYC).", "ωB97X-D3(BJ) single points of a neutral and its cation, with the neutral's Hartree–Fock orbitals and G0W0 levels, in PySCF (9 atoms): 31 s on 4 vCPUs (AMD EPYC)."]}